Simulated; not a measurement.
{"material": "amorphous Al₀.₇Si₀.₃O₁.₂N₀.₃ on monolayer WSe₂", "family": "amorphous insulators on monolayer channels", "design": {"channel": "WSe2", "host": "Al", "guest": "Si", "share": 0.3, "nitrogen": 0.2}, "what": "one periodic stack of amorphous Al₀.₇Si₀.₃O₁.₂N₀.₃ and monolayer WSe₂, with two interfaces", "formula": "Al42W12H8N18O76Se24Si18", "method": "A stack is periodic, with one perfect trigonal prismatic sheet of 12 formula units between the two faces of a film of the insulator. The film was melted and quenched alone by the learned potential PET-MAD, with every mass set to 25 u, and four hydrogens on each face, which extra anions balance (two H₂O in an oxide). Restraints kept it within 21 Å, the anions apart, and each hydrogen on an anion near its face. That potential, with D3's dispersion, laid the sheet on the film and set the stack's height. Then r²SCAN+rVV10 relaxed its atoms for up to about eight steps at Γ, and r²SCAN at one other k-point lined up the sheet and the film's middle by the potentials at their atoms. The insulator's edges are medians over 6 cells of the glass alone, which PET-MAD quenched and r²SCAN relaxed. They are from PBE0 with 1/ε∞ of exact exchange, in one snapshot of PET-MAD's zero-point and 300 K vibrations. The sheet is cut from the 2H crystal, as r²SCAN+rVV10 relaxes that. Its edges are the free sheet's in HSE06, each moved as spin–orbit coupling moves r²SCAN's. The code is our DFT code, but for the crystal, the spin–orbit shifts and the glass's ε∞, which are VASP's. VASP is version 6.6.1, in our patched build r9 for the channel, and our patched build r10 for the permittivity. Stacks and cells of the glass are tested by their structures, with limits of our own, and those that fail are left out of the means. A stack fails if its film flew apart in the melt, if its film is polarised, if it holds a molecule of N₂, or if it partly crystallised. A cell of the glass fails for either of the last two reasons, and also counts as partly crystallised if neighbouring cations' bond-order vectors q₆ overlap by over 0.5 on average. One with a bond between two anions is also run in r²SCAN on 2×2×2 k-points, and fails unless it has a gap of at least 0.5 eV there. Any that fail several tests are counted under only one. The method's own check against measurements was made without these tests. A film counts as polarised if its ions' formal charges, such as −2 for O, add up to a dipole of over 15 e Å, or if its potential varies by over 1 eV with depth. That potential is r²SCAN's at the atoms, less the bulk glass's, averaged over each of six layers 3 Å deep, and without the part that the two surfaces share in the median of this design's films. PET-MAD gives forces in two ways, as the gradient of its energy and by a quicker direct prediction, which needn't agree with it. The glass alone was quenched with the gradient. The stacks, and the glasses in the method's own check against measurements, were quenched with the direct forces.", "check_against_measurements": {"summary": "This method failed its check, against 20 barriers for holes by photoemission on MoS₂ and WS₂ of one or more layers. A change of insulator was 1.31 eV off (root mean square), where 0.5 was allowed and predicting no change gives 1.28. The values were 1.0 eV off, and the worst, one each of TiO₂ and ZnO, 2.5 eV. Three changes of channel on silica were 0.95 eV off, against 0.57. Six conduction edges by internal photoemission were from 0.4 eV too low to 1.4 eV too high. These figures are from before hydrogen was tethered to the anions in the melt. The channel's gap, which the barrier for electrons subtracts, is unchecked, as are the density, the permittivity and the bonds.", "properties": {}}, "caveats": ["A stack has a gap if r²SCAN gives it over 0.3 eV at its one k-point. The others are averaged in, and the mean is unsound if they are the majority.", "By our own rule, a cell is partly crystallised if its cations' strongest Bragg peak is over half a perfect crystal's. Glassy ones have 0.15 to 0.4 of it, and some lie between.", "The hybrid's gaps of these glasses can miss those of real films by about 2 eV either way. Silica's is 9.9 eV against a measured 8.9 (Afanas'ev and Stesmans, 2000).", "The quick quench leaves defects in some films, such as molecules of water, or silicon with under four anions."], "caution": "Some of these results are doubtful; see the notes after them.", "this_stack": {"electron_barrier_ev": 2.045, "hole_barrier_ev": 2.77, "r2scan_gap_at_one_k_point_ev": 2.148}, "mean_of_all_stacks": {"electron_barrier_ev": 1.739, "hole_barrier_ev": 3.08, "percent_with_a_gap": 100.0}, "stacks_in_the_mean": "7 of 16", "partly_crystallised": false, "strongest_bragg_peak_of_the_cations": 0.252, "closest_pair_across_without_hydrogen": {"atoms": "Se–Al", "angstrom": 2.64}, "hydrogens_on_no_anion": 0, "oxygens_with_two_or_more_hydrogens": 1, "silicons_with_under_four_anions": 0, "quench_ps": 13.8, "structure_from_learned_potential": {"lattice_angstrom": [[11.424, 0.0, 0.0], [-5.712, 9.894, 0.0], [0.0, 0.0, 27.693]], "sites_fractional": [["W", 0.1252, 0.6377, 0.0532], ["Se", 0.7931, 0.3056, 0.9919], ["Se", 0.7928, 0.3053, 0.1125], ["W", 0.291, 0.9697, 0.0526], ["Se", 0.96, 0.638, 0.9924], ["Se", 0.9587, 0.6392, 0.1128], ["W", 0.1269, 0.1392, 0.0521], ["Se", 0.7931, 0.8053, 0.9922], ["Se", 0.7914, 0.8046, 0.1108], ["W", 0.2929, 0.4727, 0.0523], ["Se", 0.9606, 0.1399, 0.9922], ["Se", 0.9602, 0.139, 0.1121], ["W", 0.4588, 0.8049, 0.0527], ["Se", 0.1263, 0.4728, 0.9924], ["Se", 0.1264, 0.4716, 0.1129], ["W", 0.4596, 0.3074, 0.0524], ["Se", 0.1264, 0.9717, 0.9921], ["Se", 0.1259, 0.972, 0.1121], ["W", 0.6247, 0.6373, 0.0519], ["Se", 0.2932, 0.3065, 0.992], ["Se", 0.2926, 0.3059, 0.1123], ["W", 0.7938, 0.9733, 0.0521], ["Se", 0.4589, 0.639, 0.992], ["Se", 0.4596, 0.6387, 0.1124], ["W", 0.6271, 0.1394, 0.0521], ["Se", 0.291, 0.8029, 0.9932], ["Se", 0.2928, 0.8051, 0.1131], ["W", 0.7928, 0.4718, 0.0524], ["Se", 0.4563, 0.1383, 0.9936], ["Se", 0.4594, 0.1387, 0.1121], ["W", 0.9601, 0.8049, 0.0521], ["Se", 0.6264, 0.4715, 0.9919], ["Se", 0.6264, 0.4726, 0.1126], ["W", 0.9597, 0.3063, 0.0524], ["Se", 0.6273, 0.9719, 0.9929], ["Se", 0.627, 0.9729, 0.1123], ["Al", 0.5199, 0.1421, 0.5634], ["O", 0.1112, 0.4948, 0.396], ["O", 0.74, 0.4745, 0.3516], ["Al", 0.6292, 0.7011, 0.409], ["Al", 0.8372, 0.1364, 0.4061], ["O", 0.238, 0.0092, 0.4618], ["Al", 0.626, 0.6682, 0.5112], ["O", 0.2416, 0.4796, 0.8779], ["Al", 0.7141, 0.0043, 0.3139], ["O", 0.8712, 0.2845, 0.6393], ["N", 0.524, 0.9405, 0.3235], ["O", 0.117, 0.9082, 0.6758], ["O", 0.1088, 0.4808, 0.4829], ["Al", 0.3555, 0.4715, 0.5631], ["N", 0.7004, 0.5678, 0.4921], ["O", 0.9487, 0.2259, 0.7894], ["Al", 0.0594, 0.2091, 0.7469], ["O", 0.5733, 0.2466, 0.8869], ["O", 0.4279, 0.9738, 0.5847], ["O", 0.7259, 0.3343, 0.2817], ["Al", 0.5626, 0.3797, 0.5901], ["O", 0.5447, 0.0468, 0.7094], ["O", 0.2251, 0.0753, 0.5928], ["O", 0.2825, 0.2751, 0.6618], ["O", 0.3878, 0.341, 0.5763], ["O", 0.0487, 0.9275, 0.3873], ["Al", 0.2106, 0.8654, 0.7126], ["N", 0.4522, 0.0099, 0.4148], ["Al", 0.5772, 0.3499, 0.3188], ["O", 0.2925, 0.8313, 0.4985], ["O", 0.5463, 0.8699, 0.6437], ["O", 0.1562, 0.759, 0.417], ["O", 0.5844, 0.9009, 0.532], ["O", 0.7392, 0.8969, 0.2717], ["O", 0.8744, 0.7787, 0.7253], ["Al", 0.8215, 0.077, 0.819], ["Al", 0.9296, 0.3745, 0.7908], ["O", 0.5086, 0.177, 0.3333], ["N", 0.8983, 0.5429, 0.4361], ["O", 0.6081, 0.316, 0.5429], ["O", 0.988, 0.245, 0.4324], ["O", 0.1389, 0.7864, 0.5933], ["Al", 0.1507, 0.4929, 0.3312], ["Si", 0.8414, 0.6434, 0.3496], ["N", 0.6522, 0.2869, 0.4412], ["Si", 0.8398, 0.6445, 0.4577], ["Si", 0.8263, 0.1914, 0.5924], ["O", 0.7614, 0.3297, 0.8044], ["N", 0.5591, 0.6416, 0.7686], ["Al", 0.7202, 0.3744, 0.7472], ["Al", 0.3057, 0.3463, 0.3686], ["Al", 0.1671, 0.7598, 0.3528], ["O", 0.6845, 0.748, 0.5705], ["Al", 0.7838, 0.3936, 0.4023], ["N", 0.424, 0.9478, 0.9023], ["O", 0.8974, 0.4076, 0.7285], ["O", 0.2965, 0.6275, 0.7752], ["Al", 0.4342, 0.901, 0.8416], ["Al", 0.298, 0.8234, 0.5613], ["O", 0.9964, 0.6821, 0.3385], ["Al", 0.095, 0.8723, 0.4412], ["N", 0.7998, 0.7092, 0.4018], ["O", 0.2739, 0.9381, 0.3393], ["N", 0.2813, 0.0687, 0.8559], ["Al", 0.6502, 0.7368, 0.3006], ["Al", 0.4211, 0.103, 0.8965], ["O", 0.0885, 0.3244, 0.6961], ["O", 0.7847, 0.0325, 0.6014], ["Al", 0.5872, 0.9613, 0.5903], ["Si", 0.05, 0.6255, 0.6139], ["Si", 0.3257, 0.2152, 0.6165], ["O", 0.0523, 0.8943, 0.8054], ["Al", 0.6877, 0.6489, 0.7251], ["N", 0.2588, 0.3814, 0.4312], ["O", 0.0638, 0.992, 0.2926], ["O", 0.52, 0.8152, 0.8314], ["O", 0.9293, 0.2624, 0.5488], ["Si", 0.4866, 0.8961, 0.6913], ["O", 0.4737, 0.2201, 0.6203], ["Si", 0.4058, 0.4421, 0.4601], ["O", 0.6513, 0.5318, 0.6148], ["Al", 0.416, 0.4745, 0.2921], ["Al", 0.9286, 0.6515, 0.7122], ["Al", 0.8925, 0.8834, 0.2671], ["Al", 0.2912, 0.587, 0.6311], ["Si", 0.697, 0.9446, 0.4903], ["O", 0.9522, 0.903, 0.2097], ["N", 0.7786, 0.9084, 0.8001], ["N", 0.2559, 0.4237, 0.3199], ["O", 0.1973, 0.4358, 0.5811], ["Al", 0.4767, 0.105, 0.7528], ["O", 0.2566, 0.6804, 0.3291], ["Al", 0.8367, 0.9256, 0.5739], ["O", 0.4844, 0.6501, 0.2765], ["O", 0.0041, 0.5355, 0.5663], ["Al", 0.9892, 0.3957, 0.6776], ["N", 0.344, 0.538, 0.6915], ["Al", 0.0599, 0.4277, 0.5462], ["O", 0.8047, 0.1613, 0.2852], ["O", 0.9939, 0.4282, 0.3025], ["O", 0.7575, 0.5385, 0.732], ["Al", 0.1018, 0.9151, 0.6108], ["O", 0.9409, 0.6227, 0.6516], ["Al", 0.6548, 0.2, 0.8458], ["Al", 0.929, 0.9094, 0.7727], ["O", 0.4389, 0.5462, 0.5092], ["O", 0.4778, 0.4191, 0.3417], ["O", 0.2533, 0.8262, 0.8209], ["O", 0.0882, 0.7102, 0.7423], ["O", 0.3053, 0.6933, 0.5856], ["N", 0.8085, 0.7374, 0.3092], ["N", 0.8206, 0.0025, 0.366], ["O", 0.6579, 0.7086, 0.6718], ["O", 0.6426, 0.7885, 0.464], ["O", 0.437, 0.3285, 0.4771], ["Si", 0.2106, 0.9492, 0.8128], ["O", 0.754, 0.1297, 0.8614], ["O", 0.1169, 0.5535, 0.6507], ["N", 0.7051, 0.0664, 0.453], ["Si", 0.352, 0.968, 0.4665], ["O", 0.6679, 0.1467, 0.5825], ["O", 0.5159, 0.8111, 0.7356], ["Al", 0.0719, 0.5898, 0.4409], ["Al", 0.1683, 0.661, 0.7895], ["O", 0.5517, 0.2731, 0.7416], ["O", 0.0484, 0.5178, 0.8176], ["O", 0.5704, 0.7403, 0.3563], ["O", 0.4537, 0.5889, 0.6073], ["O", 0.5194, 0.4091, 0.26], ["Si", 0.6146, 0.6499, 0.619], ["Si", 0.4512, 0.0231, 0.352], ["Al", 0.4382, 0.7545, 0.3229], ["O", 0.488, 0.0831, 0.4988], ["O", 0.3229, 0.8221, 0.6893], ["N", 0.9892, 0.0417, 0.729], ["O", 0.5215, 0.0618, 0.8092], ["Si", 0.8454, 0.3032, 0.3087], ["O", 0.9654, 0.7807, 0.4802], ["O", 0.2594, 0.1835, 0.359], ["O", 0.5114, 0.5429, 0.4221], ["Al", 0.1757, 0.0241, 0.3447], ["O", 0.2377, 0.3079, 0.7541], ["Si", 0.6121, 0.8002, 0.7915], ["Si", 0.2561, 0.3692, 0.7004], ["O", 0.2902, 0.9987, 0.7574], ["O", 0.816, 0.2747, 0.3684], ["Si", 0.1187, 0.3875, 0.4367], ["Si", 0.4146, 0.6359, 0.7411], ["Al", 0.9672, 0.9326, 0.6799], ["O", 0.8379, 0.9663, 0.5126], ["Al", 0.881, 0.8876, 0.3753], ["Al", 0.608, 0.379, 0.4845], ["N", 0.9433, 0.908, 0.6159], ["Si", 0.593, 0.1231, 0.4494], ["H", 0.1102, 0.055, 0.2666], ["H", 0.6822, 0.2586, 0.2596], ["H", 0.8918, 0.8838, 0.1829], ["H", 0.5467, 0.4146, 0.2268], ["H", 0.2644, 0.1467, 0.8495], ["H", 0.5007, 0.9531, 0.9223], ["H", 0.1691, 0.4851, 0.8618], ["H", 0.3127, 0.5152, 0.8542]]}, "structure_after_r2scan": {"lattice_angstrom": [[11.424, 0.0, 0.0], [-5.712, 9.894, 0.0], [0.0, 0.0, 27.693]], "sites_fractional": [["W", 0.094, 0.6172, 0.0543], ["Se", 0.7618, 0.2849, 0.9931], ["Se", 0.7601, 0.2837, 0.1144], ["W", 0.2586, 0.9481, 0.0531], ["Se", 0.9274, 0.6169, 0.9937], ["Se", 0.9268, 0.6174, 0.1143], ["W", 0.0948, 0.1176, 0.0537], ["Se", 0.7603, 0.7841, 0.9938], ["Se", 0.7597, 0.783, 0.1136], ["W", 0.2601, 0.4508, 0.0539], ["Se", 0.9277, 0.1177, 0.9936], ["Se", 0.929, 0.118, 0.1146], ["W", 0.4266, 0.7841, 0.0541], ["Se", 0.0933, 0.4507, 0.9937], ["Se", 0.0936, 0.4504, 0.1145], ["W", 0.4269, 0.2867, 0.0539], ["Se", 0.0929, 0.9501, 0.9928], ["Se", 0.0957, 0.9512, 0.1136], ["W", 0.593, 0.6165, 0.0539], ["Se", 0.2602, 0.2853, 0.9932], ["Se", 0.2602, 0.2845, 0.1143], ["W", 0.7625, 0.9516, 0.0546], ["Se", 0.4269, 0.6177, 0.9935], ["Se", 0.4266, 0.6172, 0.1144], ["W", 0.5954, 0.1185, 0.0534], ["Se", 0.2596, 0.7817, 0.9932], ["Se", 0.2602, 0.7844, 0.1145], ["W", 0.7601, 0.4501, 0.0539], ["Se", 0.425, 0.1188, 0.9944], ["Se", 0.4264, 0.1171, 0.1131], ["W", 0.9279, 0.7843, 0.0537], ["Se", 0.5944, 0.4515, 0.9932], ["Se", 0.5937, 0.4507, 0.1145], ["W", 0.927, 0.284, 0.0541], ["Se", 0.597, 0.9502, 0.9951], ["Se", 0.5943, 0.9519, 0.1144], ["Al", 0.5286, 0.1498, 0.5623], ["O", 0.1214, 0.5036, 0.3951], ["O", 0.7498, 0.4837, 0.3504], ["Al", 0.6413, 0.7128, 0.4086], ["Al", 0.8475, 0.1433, 0.4055], ["O", 0.2495, 0.0179, 0.4607], ["Al", 0.6373, 0.6774, 0.5111], ["O", 0.1933, 0.3722, 0.8559], ["Al", 0.7242, 0.0127, 0.3128], ["O", 0.878, 0.295, 0.6388], ["N", 0.5331, 0.9484, 0.3217], ["O", 0.1278, 0.9153, 0.6761], ["O", 0.118, 0.4896, 0.4824], ["Al", 0.365, 0.4806, 0.5628], ["N", 0.7116, 0.5767, 0.4917], ["O", 0.9472, 0.2274, 0.7862], ["Al", 0.0646, 0.2146, 0.746], ["O", 0.5762, 0.242, 0.89], ["O", 0.4367, 0.9824, 0.584], ["O", 0.7356, 0.3421, 0.2809], ["Al", 0.5722, 0.3875, 0.5897], ["O", 0.5508, 0.0526, 0.7111], ["O", 0.2359, 0.0834, 0.5924], ["O", 0.2904, 0.2814, 0.662], ["O", 0.3966, 0.3497, 0.5764], ["O", 0.0592, 0.9349, 0.3864], ["Al", 0.217, 0.8686, 0.7137], ["N", 0.4628, 0.0176, 0.4137], ["Al", 0.5866, 0.3578, 0.3177], ["O", 0.301, 0.8391, 0.4981], ["O", 0.5564, 0.8812, 0.644], ["O", 0.1672, 0.7678, 0.4159], ["O", 0.5949, 0.9096, 0.5321], ["O", 0.7501, 0.9052, 0.2705], ["O", 0.8833, 0.7828, 0.7254], ["Al", 0.8278, 0.081, 0.8189], ["Al", 0.9324, 0.3774, 0.7911], ["O", 0.5182, 0.1854, 0.3328], ["N", 0.9085, 0.5526, 0.4344], ["O", 0.6155, 0.3231, 0.5422], ["O", 0.9981, 0.2545, 0.4313], ["O", 0.1474, 0.7941, 0.593], ["Al", 0.1607, 0.5013, 0.3302], ["Si", 0.8523, 0.6525, 0.3497], ["N", 0.6627, 0.2955, 0.4405], ["Si", 0.8506, 0.6541, 0.4569], ["Si", 0.8351, 0.2006, 0.5921], ["O", 0.7643, 0.3332, 0.8051], ["N", 0.5661, 0.6463, 0.768], ["Al", 0.7226, 0.3782, 0.7482], ["Al", 0.3165, 0.3559, 0.368], ["Al", 0.1772, 0.7682, 0.3517], ["O", 0.6951, 0.7569, 0.5705], ["Al", 0.7936, 0.402, 0.4012], ["N", 0.4293, 0.9439, 0.9038], ["O", 0.9024, 0.4151, 0.7287], ["O", 0.3028, 0.6306, 0.7748], ["Al", 0.4398, 0.902, 0.8425], ["Al", 0.3065, 0.8314, 0.561], ["O", 0.0067, 0.6906, 0.3373], ["Al", 0.1057, 0.8815, 0.4402], ["N", 0.8104, 0.7182, 0.4016], ["O", 0.2828, 0.9465, 0.338], ["N", 0.2821, 0.0624, 0.8593], ["Al", 0.6612, 0.7464, 0.3002], ["Al", 0.4239, 0.0982, 0.8994], ["O", 0.0938, 0.3292, 0.6944], ["O", 0.7942, 0.0421, 0.6019], ["Al", 0.596, 0.9702, 0.5902], ["Si", 0.058, 0.6336, 0.6139], ["Si", 0.3352, 0.2234, 0.6166], ["O", 0.0572, 0.8929, 0.8063], ["Al", 0.6955, 0.6552, 0.725], ["N", 0.2689, 0.3904, 0.4309], ["O", 0.0624, 0.0148, 0.2949], ["O", 0.5284, 0.8201, 0.8311], ["O", 0.9386, 0.2712, 0.5486], ["Si", 0.4941, 0.9029, 0.6919], ["O", 0.4836, 0.2291, 0.6205], ["Si", 0.4169, 0.4527, 0.4593], ["O", 0.6607, 0.5398, 0.6142], ["Al", 0.4259, 0.482, 0.2911], ["Al", 0.9343, 0.6526, 0.7131], ["Al", 0.903, 0.8915, 0.2655], ["Al", 0.2991, 0.5952, 0.6311], ["Si", 0.7082, 0.9539, 0.4906], ["O", 0.9509, 0.8729, 0.2097], ["N", 0.7863, 0.9122, 0.8002], ["N", 0.2657, 0.4314, 0.3191], ["O", 0.207, 0.4456, 0.581], ["Al", 0.4813, 0.1089, 0.7548], ["O", 0.267, 0.6888, 0.3284], ["Al", 0.847, 0.9352, 0.5747], ["O", 0.4957, 0.6583, 0.2762], ["O", 0.0126, 0.5437, 0.5662], ["Al", 0.9957, 0.4039, 0.6778], ["N", 0.3518, 0.5453, 0.6906], ["Al", 0.069, 0.4366, 0.5459], ["O", 0.8159, 0.1697, 0.284], ["O", 0.0036, 0.4363, 0.3017], ["O", 0.7617, 0.542, 0.7319], ["Al", 0.1123, 0.924, 0.6113], ["O", 0.949, 0.6299, 0.6519], ["Al", 0.6598, 0.2025, 0.8474], ["Al", 0.9378, 0.9138, 0.7734], ["O", 0.4498, 0.5548, 0.509], ["O", 0.4882, 0.4277, 0.3411], ["O", 0.2586, 0.8259, 0.8218], ["O", 0.0944, 0.7124, 0.7427], ["O", 0.3158, 0.7033, 0.586], ["N", 0.8222, 0.7528, 0.311], ["N", 0.8311, 0.0114, 0.3648], ["O", 0.668, 0.7169, 0.6716], ["O", 0.655, 0.7983, 0.4642], ["O", 0.4487, 0.3389, 0.4756], ["Si", 0.2151, 0.9482, 0.8146], ["O", 0.762, 0.1346, 0.8615], ["O", 0.1248, 0.5611, 0.6505], ["N", 0.716, 0.0752, 0.4529], ["Si", 0.3627, 0.9756, 0.4655], ["O", 0.6769, 0.1553, 0.5814], ["O", 0.5231, 0.8163, 0.7352], ["Al", 0.0821, 0.5989, 0.4399], ["Al", 0.174, 0.6616, 0.7903], ["O", 0.5538, 0.2768, 0.7433], ["O", 0.0541, 0.5183, 0.8182], ["O", 0.5816, 0.751, 0.3557], ["O", 0.464, 0.5981, 0.6068], ["O", 0.5281, 0.4154, 0.2593], ["Si", 0.6247, 0.6586, 0.6187], ["Si", 0.4614, 0.0309, 0.3507], ["Al", 0.4482, 0.7621, 0.3221], ["O", 0.4983, 0.0906, 0.4978], ["O", 0.3302, 0.8275, 0.6896], ["N", 0.0015, 0.0468, 0.7299], ["O", 0.5258, 0.0648, 0.8108], ["Si", 0.8551, 0.3109, 0.3078], ["O", 0.9772, 0.7891, 0.4797], ["O", 0.2655, 0.1924, 0.357], ["O", 0.5201, 0.555, 0.4211], ["Al", 0.1849, 0.0322, 0.3436], ["O", 0.2425, 0.3202, 0.754], ["Si", 0.6203, 0.804, 0.7918], ["Si", 0.2618, 0.3766, 0.6995], ["O", 0.2954, 0.0002, 0.7592], ["O", 0.8247, 0.2825, 0.3673], ["Si", 0.1288, 0.3968, 0.436], ["Si", 0.4217, 0.6409, 0.7409], ["Al", 0.9766, 0.937, 0.6806], ["O", 0.8489, 0.9766, 0.5134], ["Al", 0.8927, 0.8958, 0.3713], ["Al", 0.6189, 0.3879, 0.4837], ["N", 0.9538, 0.9167, 0.6164], ["Si", 0.6037, 0.1317, 0.4485], ["H", 0.0862, 0.1087, 0.2904], ["H", 0.6925, 0.2685, 0.258], ["H", 0.8833, 0.8203, 0.186], ["H", 0.5527, 0.4179, 0.2259], ["H", 0.254, 0.1337, 0.8567], ["H", 0.5121, 0.9553, 0.9215], ["H", 0.1524, 0.4287, 0.8557], ["H", 0.2488, 0.4009, 0.8272]]}, "definitions": "The barrier for holes is the channel's valence edge less the insulator's, and that for electrons is the insulator's conduction edge less the channel's. By our own rule, the glass's valence edge passes over one filled level for every 20 anions, which in oxides usually puts it 0.2 to 0.7 eV under the highest, and with nitrogen can put it further. Its conduction edge passes over up to as many empty levels that are spread over fewer than ten atoms.", "notes_on_the_results": {"caveats": ["The barriers rest on the dipoles of the film's faces, which the potential and the assumed amount of hydrogen set, and the standard errors leave that out. The potential feels no long-range field, and nothing keeps a film unpolarised. So a stack's barriers are for the film's middle, between faces whose own can differ by up to 1 eV in the stacks that count. An insulator that is grown on a sheet may meet it quite differently, and its screening of the sheet's gap isn't included."]}, "run_times": ["r²SCAN and HSE06 on the channel in our DFT code, 2 runs (3 to 12 atoms): 24 to 45 s each on 16 vCPUs (AMD EPYC, Intel Xeon).", "melt and quench of the film with PET-MAD, 16 runs (162 atoms): 1,344 to 4,142 s each on 4 vCPUs (AMD EPYC, Intel Xeon).", "relaxation of the sheet on the film with PET-MAD and D3, 16 runs (198 atoms): 381 to 976 s each on 4 vCPUs (AMD EPYC).", "r²SCAN+rVV10 relaxation of the stack in our DFT code, 16 runs (198 atoms): 73 to 324 s each on 16 vCPUs (AMD EPYC, Intel Xeon).", "melt, quench and vibrations of the glass with PET-MAD, on its energy's gradient, 6 runs (125 atoms): 3,963 to 4,292 s each on 4 vCPUs (AMD EPYC).", "r²SCAN relaxation of the glass in our DFT code, 6 runs (125 atoms): 87 to 322 s each on 16 vCPUs (AMD EPYC).", "levels of the glass in our DFT code, once with HSE06 and twice with dielectric-dependent PBE0, 6 runs (125 atoms): 143 to 251 s each on 16 vCPUs (AMD EPYC, Intel Xeon)."]}